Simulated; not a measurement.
{"formula": "RbAm(CO3)2", "space_group": "C2/c", "property": "band gap", "method": {"name": "HSE06, without phonons or spin–orbit coupling", "program": "our DFT code", "known_error": "We have no test on such magnets, and in our tests on four magnetic dioxides of actinides HSE06 missed the measured gap by 0.3 eV on average."}, "notes": ["The least direct gap is taken within one spin.", "With americium this gap may depend on the code: in our one test, of its diiodide, VASP's was 0.4 eV narrower than our DFT code's.", "HSE06 with spin–orbit coupling isn't set up here for magnets.", "Spin–orbit coupling, which is left out, splits a partly filled f shell, and may change this gap markedly.", "Coordinates of k are in the reciprocal axes of the conventional cell.", "The remaining notes are on the crystal's structure and ground state.", "Nearly all the compounds of Am from which the hull is built are copies of like elements' compounds, so a missing competing phase is likelier than usual.", "A partly filled 5f shell has several states in r²SCAN, and a calculation can end in one that is up to 0.1 eV per atom above the lowest, with another gap and another ranking of the magnetic orders. In our tests against measurement, r²SCAN bound trivalent americium too weakly, by about 0.8 eV for each Am atom, and tetravalent by 0.4. So it can make americium divalent where it really isn't.", "The ground state's moments on americium are the spins alone, without the orbital moments that spin–orbit coupling brings. In trivalent americium, the usual kind, the orbital moment cancels the spin, so americium may really have no moment.", "r²SCAN puts the filled 5f levels of americium too high and the empty ones too low, so the real gap may be much wider than r²SCAN's, as it was by 1.5 to 2 eV in our tests of three dioxides.", "The ground state's two gaps alone don't show whether spin–orbit coupling has inverted the bands.", "r²SCAN can choose the wrong magnetic order, or give one to a crystal that really has none."], "caution": "The crystal's structure or ground state is in some doubt; see the notes after the results.", "structure": {"cell": {"a": 8.91, "b": 9.721, "c": 7.132, "beta": 111.84}, "sites": [["Rb", "4e", 0, 0.1243, 0.25], ["Am", "4e", 0, 0.6019, 0.25], ["C", "8f", 0.2327, 0.3849, 0.2593], ["O", "8f", 0.0901, 0.3881, 0.1123], ["O", "8f", 0.1725, 0.2157, 0.7215], ["O", "8f", 0.2332, 0.0141, 0.6169]], "relaxed_in": "r²SCAN", "starting_structure": "a guess, made by putting other elements into another crystal's structure, with its cell estimated from like compounds, by learned potentials and a fit to DFT's volumes"}, "values": {"band_gap_eV": 3.27, "gap_type": "indirect", "valence_top_at": "Γ", "conduction_bottom_at": "zone-boundary point k = (0, 1, 0)", "least_direct_gap_eV": 3.34, "least_direct_gap_at": "Γ", "band_gap_with_spin_orbit_eV": null}, "ground_state": {"method": "r²SCAN", "program": "our DFT code", "energy_above_hull_meV_per_atom": 0, "band_gap_eV": 0.63, "band_gap_with_spin_orbit_eV": 0.42, "magnetic_order": "ferromagnetic", "kind_of_order_is_decided_in_this_method": false}, "notes_on_the_results": {"notes": ["Both edges belong to the majority spin.", "The remaining notes are on the crystal's structure and ground state.", "The magnetic order is undecided, since the lowest states are too close to rank with confidence.", "The gap depends on the order: in r²SCAN and on the same k-points, another state, with opposed spins and no net moment, has a gap that is 0.07 eV wider."]}, "run_times": {"this_property": ["Our DFT code, HSE06 single point with band energies, 2 runs (20 atoms, 45 k-points, bands at 5 k-points, spin-polarised): 8.5 to 11 min each on 16 vCPUs (Intel Xeon).", "Our DFT code, PBEsol+U single point, 2 runs (20 atoms, 12 k-points, spin-polarised): 25 to 26 s each on 4 vCPUs (Intel Xeon).", "Our DFT code, PBEsol+U search for the lowest filling of the orbitals (20 atoms, 12 k-points, spin-polarised, light settings): 1.9 min on 4 vCPUs (Intel Xeon).", "Together these used 5.3 vCPU-hours."]}}